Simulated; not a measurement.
{"formula": "Mn2ZnN", "space_group": "C2/m", "property": "magnetocrystalline anisotropy and orbital moments", "method": {"name": "r²SCAN with spin–orbit coupling, in the projected form, by second variation, summed by tetrahedra", "program": "dft", "known_error": "On 20 ferromagnetic metals in our tests, given their measured structures and orders, it had the measured easy direction for 16 and the anisotropy constant within a factor of two for 10, but another order can reverse its sign. r²SCAN has no unique form for spins that can tilt. On 60 random magnets with small cells, in the DFT code but with smearing, older PAW data and coarser k-meshes, the spin–orbit part in its multicollinear form, which we trust less, differed from the projected form's by a median of 21%, and had the other sign for 6. In the projected form, second variation came within 10% of self-consistent runs for 56 of the 58 of those that had both."}, "notes": ["The remaining notes are on the crystal's structure and ground state.", "r²SCAN can give a metal moments that are too large, or that the real one lacks, and can choose the wrong order.", "r²SCAN's large moments on Mn made several metals' volumes over 5% too large in our tests."], "caution": "The crystal's structure or ground state is in some doubt; see the notes after the results.", "values": {"anisotropy_constant_MJ_per_m3": 0.0065, "anisotropy_energy_meV_per_magnetic_atom": 0.001, "hard_axis": "a", "direction_is_clear_of_the_k_point_error": false, "orbital_moments_μB": {"spins along [103]": {"Mn": 0.002}, "spins along b": {"Mn": 0.002}}}, "structure": {"cell": {"a": 4.843, "b": 2.997, "c": 6.767, "beta": 104.31}, "sites": [["Mn", "4i", 0.2275, 0, 0.6761], ["Zn", "2a", 0, 0, 0], ["N", "2d", 0, 0.5, 0.5]], "relaxed_in": "r²SCAN", "starting_structure": "a calculated one from the Alexandria database"}, "ground_state": {"method": "r²SCAN", "program": "dft", "energy_above_hull_meV_per_atom": 24, "magnetic_order": "antiferromagnetic"}, "notes_on_the_results": {"notes": ["In the calculated order, spins are opposed in all of the Mn–Mn pairs at 2.82 Å and in all at 2.85 Å. The real crystal's pattern can be another.", "Spin–orbit coupling is added to the collinear state by second variation. In r²SCAN the spin moments within atomic spheres are Mn ±3.14 μB.", "The easiest direction comes out as [103]. Spins along b cost 0.0010 meV per magnetic atom more, and along a, the hardest, 0.1485. The barrier between the first two is K = 0.007 MJ/m³, to within about 0.004 from the k-points and how they are summed. K is too near its error, so which direction is easier isn't settled.", "In meV per magnetic atom, the energy along b less that along [103] is made of +0.0150 from spin–orbit coupling in second variation with smearing, +0.0000 from removing the smearing and −0.0141 from the dipolar fields between the atoms (without a sample's shape). Half the change in each element's spin–orbit energy is Mn +0.0052, Zn +0.0087, N +0.0005. That splits what two elements cause together equally between them, and would add up to the first part if second order were exact.", "Orbital moments are means over a site's atoms, projected on orthogonalised (Löwdin) atomic orbitals, in second variation, and positive where parallel to the atom's spin.", "The dipolar part is summed over the spin density of the run without spin–orbit coupling. It leaves out each atom's field on itself, taking an atom to be all the points that lie nearest to it. With touching spheres as the atoms, it would be −0.0113 meV per magnetic atom, in place of −0.0141.", "In its projected form, r²SCAN sees the spin density only along the direction that is being tested, so a tilt of the spins away from that direction has no exchange field.", "The finest k-mesh has 3,200 points. The directions' energies are summed on it by tetrahedra, which have no smearing but converge more slowly with the k-mesh. The density, the spin and orbital moments and the elements' shares have a Gaussian smearing of 0.1 eV. The PAW data and the cutoff, of 561 eV, are the defaults of the DFT code.", "The anisotropy is for 0 K, and includes the dipolar energy. We haven't tested the orbital moments against measurements. The anisotropy belongs to the distorted crystal, and can be quite different in space group R-3m, with which the relaxation began.", "The remaining notes are on the crystal's structure and ground state.", "The crystal's relaxation began in space group R-3m with 4 atoms in the primitive cell, and didn't keep that symmetry.", "Another structure of this formula, one from OQMD in space group Cmcm, lies 7 meV per atom below the crystal."]}, "run_times": {"this_property": ["r²SCAN single point (8 atoms, 400 k-points, spin-polarised): 21 s on 4 vCPUs (Intel Xeon).", "NumPy and SciPy, dipolar sum over the spin density: 3 s on 4 vCPUs (Intel Xeon).", "r²SCAN single point with force-theorem magnetic anisotropy, continued from the converged state (8 atoms, 400 k-points, 3,200-point k-mesh for the non-self-consistent bands, spin-polarised): 4.9 min on 4 vCPUs (Intel Xeon).", "Together these used 21 vCPU-minutes."]}}